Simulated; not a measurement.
{"formula": "Sc2Rh5ZnB2", "space_group": "P4/mbm", "property": "surface energy and work function", "of": {"face": "(1 1 0)", "terminations": ["2 Zn, with ScRh2 at 0.97 Å beneath it as cut", "ScRh2, with B at 0.66 Å beneath it as cut"]}, "method": {"name": "r²SCAN on a slab", "program": "dft", "known_error": "In our r²SCAN tests, work functions were 0.2 eV too low on average and up to 0.7 (37 faces of 16 crystals), and five elements' mean surface energies within 21% of measurement; compounds' are untested."}, "notes": ["The surface stress is rough: in our test on one face of a metal, it went from 0.8 to 1.9 N/m with the mesh and the thickness.", "The cut breaks 20.1 Rh–Zn (2.60 Å), 20.1 Sc–Rh (2.83 Å), 10.0 Rh–Rh (2.99 Å) and 5.0 Sc–B (2.60 Å) bonds per nm², for the two new faces together.", "The slab's two sides differ, so its energy and stress are their means, and any pair of numbers is in the order of the terminations.", "The slab is bare and stoichiometric. A learned potential (PET-OMat) chose its cut and starting positions, from which r²SCAN relaxed it, with its middle held. A reconstruction may have been missed, and no other thickness was tried."], "values": {"mean_surface_energy_J_per_m2": 2.14, "work_function_eV": [3.95, 4.32], "mean_tensile_surface_stress_averaged_over_directions_N_per_m": 1.9, "outer_atoms_move_out_from_slab_middle_A": [{"Zn": -0.11}, {"Sc": -0.16, "Rh": -0.17}]}, "structure": {"cell": {"a": 9.277, "c": 3.038}, "sites": [["Sc", "4g", 0.1754, 0.6754, 0], ["Rh", "2c", 0, 0.5, 0.5], ["Rh", "8j", 0.0705, 0.2169, 0.5], ["Zn", "2a", 0, 0, 0], ["B", "4g", 0.374, 0.874, 0]], "relaxed_in": "r²SCAN", "starting_structure": "a calculated one from the Materials Cloud three-dimensional crystals database, as copied in the data set Massive Atomic Diversity", "slab": {"atoms": 40, "thickness_A": 13.1, "surface_cell": {"a": 3.04, "b": 13.12, "gamma": 90.0}}}, "ground_state": {"method": "r²SCAN", "program": "dft", "energy_above_hull_meV_per_atom": 0, "magnetic_order": "none"}, "notes_on_the_results": {"notes": ["Another cut of this face gives 2.11 J/m²."]}, "run_times": {"this_property": ["The learned potential PET-OMat, first guess at the structure, which DFT may not use (20 atoms): 8 s on 4 vCPUs (Intel Xeon).", "The learned potential PET-OMat, screening and relaxations of candidate slabs, 3 runs (at most 112 atoms): from 55 s (1 face) to 2.2 min (9 faces) on 16 vCPUs, summing to 4.1 min.", "r²SCAN relaxation in a fixed cell, 2 runs (40 atoms, 36 k-points, cell with vacuum, 4 steps): 3.4 to 5.8 min each on 4 vCPUs (Intel Xeon).", "r²SCAN relaxation in a fixed cell, 4 runs (cell with vacuum): from 59 s (40 atoms, 48 k-points, 4 steps) to 6.7 min (60 atoms, 24 k-points, 5 steps) on 16 vCPUs (Intel Xeon), summing to 11 min.", "r²SCAN single point (40 atoms, 90 k-points, cell with vacuum): 5 s on one H100 GPU.", "r²SCAN single point, 4 runs: from 82 s (20 atoms, 864 k-points) to 4.8 min (40 atoms, 90 k-points, cell with vacuum) on 4 vCPUs, summing to 12 min.", "r²SCAN single point, 4 runs (cell with vacuum): from 1.8 min (40 atoms, 108 k-points) to 2.8 min (60 atoms, 54 k-points) on 16 vCPUs, summing to 8.7 min.", "Together these used 7.7 vCPU-hours and 5 s of an H100.", "These runs were for 6 cuts of its faces together."]}}